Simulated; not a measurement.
{"formula": "Cu2In2Se3S", "space_group": "C2", "property": "point defect", "of": {"defect": "Co on Cu's site"}, "method": {"name": "HSE06 supercell at one k-point, with the atoms held where r²SCAN left them after a search in PBEsol, and corrected for its size", "program": "VASP 6.6.1, with our DFT code for the band gap and the permittivities, and pydefect 0.10.1 for the correction", "known_error": "Twelve levels of V to Ni in five semiconductors, none an oxide or halide, lay 0.2 eV too near the valence band on average and up to 0.75."}, "notes": ["Charges from +4 to −2 were calculated, in a supercell of 48 atoms whose images lie 10.7 Å apart. There, at one mean-value k-point, away from Γ, VASP relaxed 37 defect structures with PBEsol, and then, with r²SCAN, the best at each charge that the defect held. A relaxation stops, often at its first step in the second functional, once it is predicted to gain under 4 meV more in the first or 8 meV in the second, and that gain is counted. One that runs out of steps may have up to 50 meV left. The size correction (after Kumagai and Oba) uses a static permittivity of 12.3 to 13.2 by axis, from our DFT code's perturbation theory with r²SCAN. That functional gives this crystal a direct gap of only 0.15 eV, so the permittivity is a rough one, from a coarse k-mesh that avoids the points of high symmetry.", "VASP then ran HSE06 on four of the defect's structures and on the perfect cell, with the atoms held. Those are the states that were stable in r²SCAN or might become so, with any other spin that lay lowest in PBEsol but that neither of the two could hold, and the hybrid hasn't tested any other charge. The valence-band top is the perfect cell's highest level, moved by r²SCAN's step from its k-point to the true top, and the gap of 0.9 eV is HSE06's by our DFT code.", "Where Co has a partly filled d or f shell, its levels are less sure, since its structures and spins come from semilocal functionals, and a hybrid too can misplace such a shell.", "Only the nearest neighbours are listed, so longer bonds may be left out.", "The remaining notes are on the crystal's structure and ground state.", "r²SCAN puts Cu's and Ag's filled d levels too high, so such a compound's gap is typically 0.6 to 1.1 eV too narrow, and can close."], "caution": "Some of these results are doubtful; see the notes after them.", "values": {"host_band_gap_eV": 0.88, "stable_charges": [1, 0], "further_charges_may_be_stable": true, "transition_levels": [{"charges": "+1/0", "above_valence_band_eV": null, "below_conduction_band_eV": null}]}, "structure": {"cell": {"a": 12.878, "b": 5.727, "c": 5.736, "beta": 116.42}, "sites": [["Cu", "4c", 0.118, 0, 0.8516], ["In", "4c", 0.1237, 0.4808, 0.3776], ["Se", "2a", 0, 0.7674, 0], ["Se", "4c", 0.2502, 0.2362, 0.2175], ["S", "2b", 0, 0.215, 0.5]], "relaxed_in": "r²SCAN", "starting_structure": "a calculated one, made by putting other elements into a structure from the Materials Project or the Crystallography Open Database and relaxing it with the learned potential PET-OMat"}, "ground_state": {"method": "r²SCAN", "program": "our DFT code", "energy_above_hull_meV_per_atom": 2, "magnetic_order": "none"}, "notes_on_the_results": {"notes": ["As the Fermi level rises through the gap, the defect's charge goes from +1 to 0. (+1/0) isn't settled: at a charge of 0, a further electron may well be held like the one before it, but this method can't show by how much. It isn't known whether the defect can turn negative.", "Counting from the valence-band top, the study from r²SCAN's energies, in the same gap, has (+1/0) not settled.", "At a charge of +1, with three unpaired electrons and 91% of the atoms' spin on one Co, it has 1 S at 2.28 Å and 3 Se at 2.42 Å, where Cu had 1 S at 2.27 Å and 3 Se at 2.44 Å.", "In HSE06 some of the charge is in a band at a charge of +4 and +2, so those are left out.", "These further numbers aren't settled. By HSE06's own states, at +4, +2, +1 and 0, (+1/0) lies 0.12 eV inside the conduction band."]}, "run_times": {"this_property": ["Our DFT code, r²SCAN single point (8 atoms, 48 k-points): 13 s on 4 vCPUs (AMD EPYC).", "Our DFT code, HSE06 single point, 2 runs (8 atoms, 75 k-points): 71 s to 1.7 min each on 16 vCPUs (AMD EPYC).", "Our DFT code, HSE06 single point with band energies (8 atoms, 75 k-points, bands at 5 k-points): 98 s on 16 vCPUs (AMD EPYC).", "Our DFT code, r²SCAN single point with band energies (8 atoms, 5×5×5 k-mesh, bands at 4 k-points): 17 s on 4 vCPUs (AMD EPYC).", "Our DFT code, r²SCAN DFPT permittivity and Born charges with their ground state (8 atoms, 50 k-points): 2.9 min on 16 vCPUs (AMD EPYC).", "Our DFT code, r²SCAN DFPT Γ-point phonons with their ground state (8 atoms, 50 k-points): 15 min on 16 vCPUs (AMD EPYC).", "pydefect, finite-size charge corrections, 40 runs: 1 to 3 s each on 4 vCPUs, summing to 79 s.", "Its runs, timed or not, include those on the perfect crystal, and the semilocal search for the defect's structures."]}}